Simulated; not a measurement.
{"formula": "Cu3(TeO3)Cl3", "space_group": "P-1", "property": "effective masses", "method": {"name": "r²SCAN without spin–orbit coupling or phonons, as the bare bands' conductivity masses, averaged over each edge's carriers at 300 K", "program": "The DFT code and BoltzTraP2 26.3.1"}, "notes": ["A carrier's mass is the harmonic mean over directions.", "The distance to the next band is the least at one k-point, among the states within 0.1 eV of the edge.", "The moments are held in their order, which a real crystal may have lost at 300 K. Another order, even of nearly the same energy, can halve or double a heavy mass.", "Values are capped at 50 mₑ. A heavier mass is only rough, and the interpolation's noise can make it far too light.", "The remaining notes are on the crystal's structure and ground state.", "r²SCAN can choose the wrong magnetic order, or give one to a crystal that really has none."], "caution": "Some of these results are doubtful; see the notes after them.", "values": {"electron_mass_mₑ": 9.2, "electron_masses_by_direction_mₑ": {"at 16° from [10−1]": 6.3, "at 18° from the normal to the ac plane": 11, "at 20° from a": 13}, "electron_density_of_states_mass_mₑ": 8.4, "effective_density_of_conduction_states_at_300_K_per_cm3": 6.1e+20, "distance_to_the_next_conduction_band_of_its_spin_eV": 0.0, "hole_mass_mₑ": 22, "hole_masses_by_direction_mₑ": {"at 5° from [110]": 11, "at 4° from the normal to the ab plane": 34, "at 5° from [1−10]": "over 50"}, "hole_density_of_states_mass_mₑ": 11, "effective_density_of_valence_states_at_300_K_per_cm3": 9e+20, "distance_to_the_next_valence_band_of_its_spin_eV": 0.0}, "structure": {"cell": {"a": 6.262, "b": 6.289, "c": 9.441, "alpha": 80.82, "beta": 75.66, "gamma": 80.94}, "sites": [["Cu", "2i", 0.0292, 0.3874, 0.3633], ["Cu", "2i", 0.2053, 0.3522, 0.9055], ["Cu", "2i", 0.3154, 0.9546, 0.6379], ["O", "2i", 0.0117, 0.8997, 0.663], ["O", "2i", 0.0674, 0.6635, 0.4177], ["O", "2i", 0.3813, 0.9681, 0.4206], ["Te", "2i", 0.2318, 0.8777, 0.2933], ["Cl", "2i", 0.1861, 0.4832, 0.1161], ["Cl", "2i", 0.2656, 0.9971, 0.8799], ["Cl", "2i", 0.3955, 0.5171, 0.6913]], "relaxed_in": "r²SCAN", "starting_structure": "a calculated one from the Open Quantum Materials Database"}, "ground_state": {"method": "r²SCAN", "program": "dft", "energy_above_hull_meV_per_atom": 0, "magnetic_order": "antiferromagnetic"}, "notes_on_the_results": {"notes": ["Holes: 10.8 mₑ at 5° from [110], 33.8 at 4° from the normal to the ab plane and 90 at 5° from [1−10], with a harmonic mean of 22.5. Their density-of-states mass, with all bands and valleys, is 10.9 mₑ. At the edge's own wavevector, the next band of its spin lies 0.09 eV lower. Among the states within 0.1 eV of the edge, that vertical distance falls to zero.", "The gap of these bands, 0.42 eV, is well under HSE06's, 1.76, but HSE06 can overstate the gaps of such compounds, so either may be the nearer.", "The magnetic cell is twice as large as the crystal's primitive cell. That folds the bands, so the next band can be the same one, brought from another wavevector.", "The remaining notes are on the crystal's structure and ground state.", "The ground state's band edges weren't searched for again with spin–orbit coupling, so its gap with that may be too wide.", "Without a U, the gap in r²SCAN of a compound with moments on an open d shell can be several times too narrow."], "on_the_method": {"known_error": "We have no test on magnets or on bands as narrow as its electrons' and holes', whose masses depend strongly on the functional, and whose real carriers often hop as small polarons."}}, "run_times": {"this_property": ["r²SCAN single point with band energies, 9 runs (40 atoms, 144 k-points, spin-polarised): from 2.2 min (bands at 1 k-point) to 5.3 min (bands at 160 k-points) on 16 vCPUs (AMD EPYC), summing to 37 min.", "BoltzTraP2, band interpolation and Boltzmann transport (40 atoms, 30 bands, 366 irreducible k-points): 10 s on 4 vCPUs (AMD EPYC).", "Together these used 9.9 vCPU-hours."]}}